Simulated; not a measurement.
{"formula": "RuPd2Pt8", "space_group": "C2/m", "property": "plasma frequency and Fermi velocity", "method": {"name": "r²SCAN", "program": "The DFT code and BoltzTraP2 26.3.1", "known_error": "In our tests on 28 metals, its plasma frequencies missed the measured ones by 13% in the median and were mostly too high, most of all in the magnets Fe and FeSn, at 1.7 and 2.6 times the measured."}, "notes": ["The sums over the Fermi surface are at 300 K, without spin–orbit coupling. The plasma frequency is Drude's, unscreened. All electrons are taken to have one mean free path λ, which isn't calculated. Correlations that make electrons heavier are left out.", "These are the figures of the magnetic order that is given, and can change much with that order.", "The remaining notes are on the crystal's structure and ground state.", "The magnetic orders were compared without spin–orbit coupling, which is strong on Ru, and can change which is lowest.", "r²SCAN can give a metal moments that are too large, or that the real one lacks, and can choose the wrong order."], "caution": "Some of these results are doubtful; see the notes after them.", "values": {"plasma_frequency_eV": 4.83, "rms_fermi_velocity_1e5_m_per_s": 3.29, "resistivity_times_mean_free_path_1e-16_ohm_m2": 8.57, "lowest_plasma_frequency_eV": 4.55, "highest_plasma_frequency_eV": 5.07, "resistivity_times_mean_free_path_along_best_axis_1e-16_ohm_m2": 7.81, "resistivity_times_mean_free_path_along_worst_axis_1e-16_ohm_m2": 9.68, "spin_polarisation_of_current_percent": 33}, "structure": {"cell": {"a": 14.176, "b": 3.919, "c": 6.217, "beta": 105.24}, "sites": [["Ru", "2a", 0, 0, 0], ["Pd", "4i", 0.2746, 0, 0.3668], ["Pt", "4i", 0.0899, 0, 0.4451], ["Pt", "4i", 0.1807, 0, 0.9099], ["Pt", "4i", 0.3657, 0, 0.824], ["Pt", "4i", 0.4549, 0, 0.2713]], "relaxed_in": "r²SCAN", "starting_structure": "a calculated one from the Alexandria database"}, "ground_state": {"method": "r²SCAN", "program": "dft", "energy_above_hull_meV_per_atom": 11, "magnetic_order": "ferromagnetic"}, "notes_on_the_results": {"notes": ["The plasma frequency is 5.07 eV along b, 4.84 at 20° from [10−1] and 4.55 at 24° from [101], with a root mean square of 4.83.", "The resistivity times λ is 7.81 × 10⁻¹⁶ Ω m² along b, 8.44 at 24° from [10−1] and 9.68 at 19° from [101], with a harmonic mean of 8.57.", "The mean plasma frequency is 3.93 eV for the majority spin and 2.80 eV for the minority spin, which add in squares. In these sums the two spins have 0.64 and 0.60 states per eV and atom, with root-mean-square velocities of 3.74 and 2.74 × 10⁵ m/s. With one relaxation time, the current's spin polarisation is 33%, in favour of the majority spin.", "A check of the slopes at some points suggests that the interpolation makes the plasma frequency about 4% too low."]}, "run_times": {"this_property": ["r²SCAN single point with band energies, 73 runs (11 atoms, 640 k-points, spin-polarised): from 41 s (bands at 406 k-points) to 2.6 min (bands at 320 k-points) on 16 vCPUs, summing to 1.8 h.", "BoltzTraP2, band interpolation and Boltzmann transport, 4 runs (11 atoms): from 10 s (22 bands, 128 irreducible k-points) to 59 s (23 bands, 2,740 irreducible k-points) on 4 vCPUs (AMD EPYC), summing to 1.8 min.", "BoltzTraP2, band interpolation and Boltzmann transport, 2 runs (11 atoms, 23 bands): 3.0 min (7,352 irreducible k-points) and 10 min (15,425 irreducible k-points) on 32 vCPUs.", "Together these used 36 vCPU-hours."]}}